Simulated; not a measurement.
{"formula": "Zr4SnC2S", "space_group": "P-6m2", "property": "optical response and colour of a metal", "method": {"name": "r²SCAN", "program": "dft", "known_error": "In our tests on 21 metals, its reflectance near 633 nm missed the measured one by 4 percentage points in the median, but by 19 to 28 in copper, TiN and AuAl₂, and in an earlier test by 38 in VN."}, "notes": ["The spectrum is that of independent particles, without local fields or spin–orbit coupling. The free electrons' damping isn't calculated, but taken as 0.1 eV. The transitions between bands are smeared by 0.1 eV, and their lifetimes, which would smooth peaks and dips, are left out.", "A reflectance is a flat surface's at normal incidence, and the colour is that of its mirror reflection in daylight. They and ε are means over polarisations. The film is free-standing and has that mean ε, and the sunlight is AM1.5G. The sphere is far smaller than the wavelength, and a value for a range is a mean over photon energy.", "The lowest plasmon is taken as the first energy at which ε₁ rises through zero with an ε₂ under 2, or under 5 if that zero is sharp. The strongest peak of energy loss can lie far higher. Over 8 eV ε₁ often grazes zero, so the plasmon can be many eV wide, and another zero could have counted. Its energy hasn't been tested against measurement."], "values": {"unscreened_plasma_energy_of_free_electrons_eV": 3.55, "least_unscreened_plasma_energy_over_polarisations_eV": 2.12, "polarisation_of_plasmon_and_onset": "across c", "lowest_plasmon_eV": 19.06, "interband_onset_eV": null, "reflectance_percent": {"450 nm": 45, "550 nm": 47, "633 nm": 51, "650 nm": 52}, "permittivity_at_633_nm": {"ε1": -0.92, "ε2": 15}, "interband_ε2": {"0.5 eV": 37, "0.75 eV": 34, "1 eV": 33, "1.25 eV": 27, "1.5 eV": 24, "2 eV": 14, "3 eV": 12, "5 eV": 9.9}, "plasmonic_quality_−ε1/ε2_at_633_nm": 0.06, "colour_CIELAB": {"L*": 74, "a*": 2, "b*": 3, "C*": 3}, "sunlight_absorbed_by_an_opaque_piece_percent": 46, "daylight_through_a_10_nm_film_percent": 32, "width_of_hyperbolic_range_eV": 0.0, "absorption_of_a_small_sphere_in_water_um2_per_um3": {"400 to 700 nm": 17, "700 to 1350 nm": 5.6}, "mean_interband_ε2_from_800_to_2500_nm": 30}, "structure": {"cell": {"a": 3.397, "c": 13.447}, "sites": [["Zr", "2g", 0, 0, 0.3645], ["Zr", "2h", "1/3", "2/3", 0.1798], ["Sn", "1a", 0, 0, 0], ["C", "2i", "2/3", "1/3", 0.2716], ["S", "1d", "1/3", "2/3", 0.5]], "relaxed_in": "r²SCAN", "starting_structure": "a calculated one from the Open Quantum Materials Database"}, "ground_state": {"method": "r²SCAN", "program": "dft", "energy_above_hull_meV_per_atom": 0, "magnetic_order": "none"}, "notes_on_the_results": {"notes": ["The free electrons' plasma energy is 3.55 eV (4.1 across c and 2.1 along c). The plasmon is given for light polarised across c, where the crystal conducts best. That polarisation's ε₁ first rises through zero at 1.24 eV, but with an ε₂ of 30 that is too damped to count as a plasmon. The lowest zero that is sharp, or has little loss, is the plasmon at 19.06 eV.", "For light polarised across c, the ε₂ of the transitions between bands is already over 1 at 0.3 eV, the lowest energy that is looked at, so no onset is given. A clear window, in which it stays under 1 just above the plasmon, is looked for only where the plasmon lies under 5 eV.", "At 633 nm, by axis, ε is −4.3 + 16i across c and 5.9 + 13i along c. Depending on the polarisation, it reflects 56% across c and 40% along c, a contrast of 16 points.", "The absorption of a small sphere of it in water has no strong, clear peak between 0.5 and 5 eV, but rises to 41 μm² per μm³ by 5 eV. The sphere's plasmon needs ε₁ near −3.5 and a small ε₂.", "From 1.49 eV to 2.50 eV, ε₁ is negative for one polarisation and positive for another, and that is the widest of several such stretches. But to count as hyperbolic it has to be larger in size than ε₂ in both, and no such range is 0.05 eV wide. Within that stretch it comes nearest at 1.80 eV, where ε is −6.7 + 20i across c and 5.5 + 14i along c."]}, "run_times": {"this_property": ["r²SCAN single point with independent-particle optics (8 atoms, 676 k-points, 101 bands, k·p interpolation between the k-points): 74 s on 4 vCPUs (AMD EPYC)."]}}